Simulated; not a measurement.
{"formula": "SrIrZn3", "space_group": "P4/nmm", "property": "plasma frequency and Fermi velocity", "method": {"name": "r²SCAN", "program": "The DFT code and BoltzTraP2 26.3.1", "known_error": "In our tests on 28 metals, its plasma frequencies missed the measured ones by 13% in the median and were mostly too high, most of all in the magnets Fe and FeSn, at 1.7 and 2.6 times the measured."}, "notes": ["BoltzTraP2 interpolated the bands from 105 irreducible k-points. The sums over the Fermi surface are at 300 K, without spin–orbit coupling. The plasma frequency is Drude's, unscreened. All electrons are taken to have one mean free path λ, which isn't calculated. Correlations that make electrons heavier are left out."], "values": {"plasma_frequency_eV": 3.86, "rms_fermi_velocity_1e5_m_per_s": 5.15, "resistivity_times_mean_free_path_1e-16_ohm_m2": 17.9, "lowest_plasma_frequency_eV": 3.33, "highest_plasma_frequency_eV": 4.1, "resistivity_times_mean_free_path_along_best_axis_1e-16_ohm_m2": 16.8, "resistivity_times_mean_free_path_along_worst_axis_1e-16_ohm_m2": 20.7}, "structure": {"origin_choice": 2, "cell": {"a": 6.415, "c": 5.037}, "sites": [["Sr", "2a", 0.75, 0.25, 0], ["Ir", "2c", 0.25, 0.25, 0.3167], ["Zn", "2c", 0.25, 0.25, 0.8278], ["Zn", "4e", 0, 0, 0.5]], "relaxed_in": "r²SCAN", "starting_structure": "a calculated one from the Open Quantum Materials Database"}, "ground_state": {"method": "r²SCAN", "program": "dft", "energy_above_hull_meV_per_atom": 0, "magnetic_order": "none"}, "notes_on_the_results": {"notes": ["The plasma frequency is 4.10 eV in the ab plane and 3.33 along c, with a root mean square of 3.86. On their own k-mesh, these sums have 0.44 states per eV and atom at the Fermi level.", "The resistivity times λ is 16.8 × 10⁻¹⁶ Ω m² in the ab plane and 20.7 along c, with a harmonic mean of 17.9."]}, "run_times": {"this_property": ["r²SCAN single point with band energies (10 atoms, 216 k-points, bands at 48 k-points): 20 s on 4 vCPUs (AMD EPYC).", "r²SCAN single point with band energies, 2 runs (10 atoms, 216 k-points): 10 s (bands at 105 k-points) and 19 s (bands at 320 k-points) on 16 vCPUs (AMD EPYC).", "BoltzTraP2, band interpolation and Boltzmann transport, 2 runs (10 atoms, 4 bands): 4 s (48 irreducible k-points) and 5 s (105 irreducible k-points) on 4 vCPUs (Intel Xeon).", "Together these used 9.7 vCPU-minutes."]}}